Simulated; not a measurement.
{"formula": "CdZn4Se5", "space_group": "R3m", "property": "point defect", "of": {"defect": "N on Se's site", "site": ["Se", "3a", 0, 0, 0.6445]}, "method": {"name": "r²SCAN supercell at one k-point, searched from several starting structures in PBEsol, corrected for its size, and set against HSE06's band edges", "program": "VASP 6.6.1, with our DFT code for the band edges and the permittivity, and pydefect 0.10.1 for the correction", "known_error": "Twenty-four acceptors' levels were 0.26 eV from measured ones on average, and mostly too deep, and localised holes were up to 0.8 eV too deep; formation energies were 0.5 eV off for Schottky and Frenkel pairs, nearly all in halides, and a like calculation of neutral oxygen vacancies was 0.8 eV off."}, "notes": ["Charges from +1 to −1 were calculated, in a supercell of 70 atoms whose images lie 10.7 Å apart. There, at one mean-value k-point, away from Γ, VASP relaxed eleven defect structures with PBEsol, and then, with r²SCAN, the best at each charge that the defect held. A relaxation stops, often at its first step in the second functional, once it is predicted to gain under 4 meV more in the first or 8 meV in the second, and that gain is counted. One that runs out of steps may have up to 50 meV left. The size correction (after Kumagai and Oba) uses a static permittivity of 9.6 to 9.8 by axis. Of three sites it is on the one that is lowest at a charge of −1, by 0.00 and 0.02 eV in PBEsol. Its other charges were started only there, and on another site its levels may differ. Of the five sites that Se has, only three were calculated.", "N₂ is taken as no richer than at 1000 K and 1 bar, and all else is at 0 K.", "The remaining notes are on the crystal's structure and ground state.", "The gap in r²SCAN is typically 20 to 30% too narrow, by our tests."], "caution": "Some of these results are doubtful; see the notes after them.", "structure": {"cell": {"a": 4.061, "c": 50.14}, "sites": [["Cd", "3a", 0, 0, 0], ["Zn", "3a", 0, 0, 0.1979], ["Zn", "3a", 0, 0, 0.4018], ["Zn", "3a", 0, 0, 0.5958], ["Zn", "3a", 0, 0, 0.7998], ["Se", "3a", 0, 0, 0.0526], ["Se", "3a", 0, 0, 0.2468], ["Se", "3a", 0, 0, 0.4507], ["Se", "3a", 0, 0, 0.6445], ["Se", "3a", 0, 0, 0.8487]], "relaxed_in": "r²SCAN", "starting_structure": "a calculated one from the Alexandria database"}, "values": {"host_band_gap_eV": 1.91, "stable_charges": [0, -1], "further_charges_may_be_stable": true, "transition_levels": [{"charges": "0/-1", "above_valence_band_eV": 0.49, "below_conduction_band_eV": 1.42, "kind": "hole localised at the defect"}], "formation_energy_with_fermi_level_at_valence_band_top_eV": {"+1": 3.06, "0": 2.48, "-1": 2.97}, "formation_energy_with_fermi_level_in_mid_gap_eV": 2.01, "growth_for_these_energies": {"favours_the_defect": "most", "chemical_potentials_from_elements_at_0_K_eV": {"N": -1.03, "Se": -1.53}, "in_equilibrium_with": ["the phases into which the crystal would decompose, in its place", "elemental Cd", "N₂ gas at 1000 K and 1 bar", "solid CdSe from the Materials Project"]}, "unpaired_electrons": {"0": 1, "-1": 0}}, "ground_state": {"method": "r²SCAN", "program": "our DFT code", "energy_above_hull_meV_per_atom": 17, "magnetic_order": "none"}, "notes_on_the_results": {"notes": ["Aligned by the mean electrostatic potential, HSE06's valence-band top lies 0.30 eV below r²SCAN's, and its conduction-band bottom 0.21 eV above r²SCAN's, whose gap is 1.39 eV with the supercell's settings. Unless it is said below, a deep level stays put while those edges move, so its depth changes by that edge's shift.", "At the level (0/−1) the hole is localised on a single N (one with 3 Cd and 1 Zn neighbours). Its energy is taken from the orbital that it empties, in the distorted cell with that orbital filled, since r²SCAN would spread it out, and moves with the valence-band top from r²SCAN to HSE06. In our tests holes that spread this far over their neighbours came out 0.2 to 0.3 eV too deep in a cell of the usual size. It isn't known whether the defect can turn positive, since no starting structure put a second hole into the first one's distortion.", "At a charge of −1, it has 1 Zn at 1.92 Å and 3 Cd at 2.16 Å, where Se had 1 Zn at 2.44 Å and 3 Cd at 2.59 Å. At a charge of 0 the defect has the localised hole. 26% of its orbital is on one N, with 32% in all on four Se nearby. The N's bond to Zn, of 1.92 Å, lengthens by 0.03 Å, and its 3 bonds to Cd, of 2.16 Å, lengthen by between 0.02 and 0.05 Å.", "These energies put the crystal 17 meV per atom above its competing phases of other formulas, which is within the functional's error, so it is taken as level with them, which narrows the chemical potentials' range or fixes them.", "The following capture's numbers are only for information, and aren't settled, since the carrier is loosely trapped, and in GaN such a one's emission came out 0.8 eV too low. At a charge of 0 the defect can capture an electron from the conduction-band bottom, which frees 1.42 eV. The atoms then move, by 1.9 amu^½ Å in mass-weighted distance, and give 0.18 eV to phonons, so the emission peaks at 1.24 eV. Of that relaxation, 0.09 eV is the correction for the cell's size, mostly for the ions' polarisation beyond it. The motion and its forces are only those within the cell. By the forces that set off that motion, the phonons' mean energy is 27 meV, and so the Huang–Rhys factor is 6.8. That makes the band 0.16 eV wide at half its height in the cold, and 0.24 eV at 300 K. The two states' parabolas cross 2.1 eV up, which is the classical barrier to capture without light. Any error in HSE06's gap passes into these energies.", "At a charge of +1, where it isn't stable, the last carriers may be the band's own, which only so small a cell holds near the defect. Only the nearest neighbours are listed, so longer bonds may be left out.", "The remaining notes are on the crystal's structure and ground state.", "Another structure of this formula, one from the Materials Project in space group I-4m2, lies 8 meV per atom below the crystal."]}, "run_times": {"this_property": ["Our DFT code, r²SCAN single point (10 atoms, 49 k-points): 9 s on 4 vCPUs (AMD EPYC).", "Our DFT code, HSE06 single point (10 atoms, 100 k-points): 84 s on 16 vCPUs (AMD EPYC).", "Our DFT code, r²SCAN single point with band energies (10 atoms, 100 k-points, bands at 4 k-points): 11 s on 4 vCPUs (AMD EPYC).", "Our DFT code, r²SCAN DFPT Γ-point phonons, permittivity and Born charges with their ground state (10 atoms, 121 k-points, further k-points of its own for the field's response): 79 s on 16 vCPUs (AMD EPYC).", "pydefect, finite-size charge corrections, 18 runs: 2 to 3 s each on 4 vCPUs (AMD EPYC), summing to 45 s.", "Its runs, timed or not, include those on the perfect crystal, and any on an element, but not those behind its hull of competing phases."]}}